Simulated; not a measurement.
{"formula": "C11H18EuI2N4O3", "space_group": "P-1", "property": "orbital make-up of the electronic states", "method": {"name": "r²SCAN+rVV10, with Löwdin's projections of the states", "program": "our DFT code", "known_error": "In our tests on 61 crystals, our DFT code and VASP agreed within 0.05 eV on a centre and 1 point on a share nine times in ten, but another choice of orbitals often changes a share by 10 to 60% of itself, and typically moves a centre by 0.1 eV, or by 0.3 for an early metal's d and 0.7 for a metal's p."}, "notes": ["Our DFT code projects the states on free atoms' orbitals, made orthogonal by Löwdin's method, and our own script averages over energy, so counts and shares are approximate.", "A shell's centre is the mean energy of the middle 80% of its filled states, over all its element's atoms, and its marks are the means around their 10% and 90% points. Its count includes its share of the bonds, so a formally empty shell has one too.", "Energies are from the valence-band top, and states are counted down to −12 eV. A shell may have gaps between its marks, so its centre is a mean and needn't be a level. Weight in a distant band can pull a mark far out, and the centre too.", "The shares of the highest filled and the lowest empty state are means over any states that are degenerate with them. Those within 0.3 eV can differ, since a flatter band nearby can outweigh that state.", "The rest of the states lies in shells that aren't named, such as most elements' outer s, or in no orbital, as between the atoms. Most metals' empty p shells aren't projected on, so their neighbours' counts and shares take in part of that weight.", "The d shell of Eu is wide enough to take in part of the neighbours' states, so its weight in the filled states can be too high.", "These states are calculated without spin–orbit coupling, which would split Eu 4f and I 5p.", "The remaining notes are on the crystal's structure and ground state.", "r²SCAN can make the volume of a compound of divalent Eu 5% too small.", "r²SCAN puts europium's filled 4f states too high, so the real gap may be much wider than r²SCAN's.", "r²SCAN+rVV10 can choose the wrong magnetic order, or give one to a crystal that really has none."], "caution": "Some of these results are doubtful; see the notes after them.", "values": {"filled_shells": {"N 2p": {"electrons_per_atom": 3.2, "centre_eV": -6.05, "lower_mark_eV": -9.7, "upper_mark_eV": -3.6}, "H 1s": {"electrons_per_atom": 0.6, "centre_eV": -7.33, "lower_mark_eV": -10.0, "upper_mark_eV": -4.3}, "Eu 5d": {"electrons_per_atom": 1.0, "centre_eV": -5.09, "lower_mark_eV": -8.5, "upper_mark_eV": -2.2}, "Eu 4f": {"electrons_per_atom": 6.7, "centre_eV": -0.34, "lower_mark_eV": -0.6, "upper_mark_eV": -0.1}, "C 2p": {"electrons_per_atom": 2.5, "centre_eV": -7.37, "lower_mark_eV": -10.2, "upper_mark_eV": -4.2}, "O 2p": {"electrons_per_atom": 4.5, "centre_eV": -6.53, "lower_mark_eV": -9.9, "upper_mark_eV": -3.8}, "I 5p": {"electrons_per_atom": 5.6, "centre_eV": -2.39, "lower_mark_eV": -2.8, "upper_mark_eV": -2.0}}, "shares_within_0.3_eV_of_the_valence_band_top_percent": {"Eu 4f": 91, "C 2p": 5, "N 2p": 2, "Eu 5d": 1, "the rest": 1}, "shares_within_0.3_eV_of_the_conduction_band_bottom_percent": {"C 2p": 53, "N 2p": 27, "Eu 4f": 14, "Eu 5d": 1, "I 5p": 1, "the rest": 3}, "shares_of_the_highest_filled_state_percent": {"Eu 4f": 95, "C 2p": 2, "Eu 5d": 1, "N 2p": 1}, "shares_of_the_lowest_empty_state_percent": {"C 2p": 55, "N 2p": 29, "Eu 4f": 12, "Eu 5d": 2, "the rest": 3}, "other_spins_edge_below_the_valence_band_top_eV": 1.84, "other_spins_edge_above_the_conduction_band_bottom_eV": 0.19, "top_and_bottom_have_opposite_spins": false}, "structure": {"cell": {"a": 8.471, "b": 9.187, "c": 11.452, "alpha": 92.42, "beta": 94.61, "gamma": 95.23}, "sites": [["N", "2i", 0.0217, 0.058, 0.3532], ["N", "2i", 0.0674, 0.8774, 0.1086], ["N", "2i", 0.1382, 0.1583, 0.5395], ["N", "2i", 0.1572, 0.9318, 0.9216], ["H", "2i", 0.0062, 0.6278, 0.3468], ["H", "2i", 0.0521, 0.4711, 0.1926], ["H", "2i", 0.0861, 0.166, 0.2068], ["H", "2i", 0.1151, 0.6039, 0.7358], ["H", "2i", 0.1434, 0.5073, 0.8673], ["H", "2i", 0.1847, 0.7299, 0.2052], ["H", "2i", 0.2613, 0.3638, 0.3228], ["H", "2i", 0.2868, 0.3495, 0.5419], ["H", "2i", 0.318, 0.8914, 0.6257], ["H", "2i", 0.339, 0.819, 0.8655], ["H", "2i", 0.3664, 0.6772, 0.0465], ["H", "2i", 0.4164, 0.4629, 0.8304], ["H", "2i", 0.3965, 0.5425, 0.2265], ["H", "2i", 0.4374, 0.5021, 0.6802], ["H", "2i", 0.4098, 0.0046, 0.3527], ["H", "2i", 0.4413, 0.9853, 0.201], ["H", "2i", 0.4552, 0.1625, 0.2707], ["H", "2i", 0.5019, 0.2552, 0.6626], ["Eu", "2i", 0.1797, 0.1376, 0.768], ["C", "2i", 0.0433, 0.0584, 0.471], ["C", "2i", 0.0606, 0.9486, 0.0082], ["C", "2i", 0.0689, 0.5131, 0.7859], ["C", "2i", 0.1008, 0.1665, 0.3018], ["C", "2i", 0.1778, 0.7835, 0.1224], ["C", "2i", 0.1988, 0.2759, 0.3655], ["C", "2i", 0.2137, 0.2671, 0.4862], ["C", "2i", 0.2631, 0.8337, 0.9361], ["C", "2i", 0.2785, 0.755, 0.0364], ["C", "2i", 0.4754, 0.4355, 0.7526], ["C", "2i", 0.478, 0.0489, 0.2828], ["O", "2i", 0.0732, 0.377, 0.7204], ["O", "2i", 0.3553, 0.9619, 0.6913], ["O", "2i", 0.4345, 0.2824, 0.7237], ["I", "2i", 0.2726, 0.6942, 0.4748], ["I", "2i", 0.2967, 0.2975, 0.0277]], "relaxed_in": "r²SCAN+rVV10", "starting_structure": "a measured one from the Crystallography Open Database"}, "ground_state": {"method": "r²SCAN+rVV10", "program": "our DFT code", "energy_above_hull_meV_per_atom": 198, "magnetic_order": "ferromagnetic", "kind_of_order_is_decided_in_this_method": false}, "notes_on_the_results": {"notes": ["What a shell has below the lowest energy that is counted, as in the 2s bands of N, O and F, is left out, so its count can be short. That limit may run through a band here, so the marks and centres of C 2p may depend on it.", "The remaining notes are on the crystal's structure and ground state.", "Its volume ends 5% smaller than in the measured structure from which it began. The calculation leaves out thermal and zero-point expansion.", "The magnetic order is undecided, since the lowest states are too close to rank with confidence.", "The ground state's band edges weren't searched for again with spin–orbit coupling, so its gap with that may be too wide."]}, "run_times": {"this_property": ["Our DFT code, r²SCAN+rVV10 single point with density of states (78 atoms, 60 k-points, 210-point k-mesh for the density of states, spin-polarised): 18 min on 16 vCPUs (AMD EPYC)."]}}